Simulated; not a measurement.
{"material": "amorphous Si₈₀Ti₂₀ oxide", "nominal_atomic_percent": {"O": 66.67, "Si": 26.67, "Ti": 6.67}, "how_its_cells_were_made": "The learned potential PET-MAD-S 1.6 cooled 6 melts of about 102 atoms (starting temperature 4100 to 4500 K) at 90 to 99 K/ps, with its pressure corrected to DFT's, to 45% of their starting temperature, and then to 300 K in a few ps. VASP, in r²SCAN+rVV10 without spin, then relaxed each glass's atoms and volume at 0 K. Springs kept the hot anions from pairing. So fast a quench leaves more disorder than a real glass has, and the composition may really crystallise or unmix.", "cell": "Number 6 of 6. One cell's values scatter about the glass's.", "atoms_in_the_cell": {"O": 68, "Si": 27, "Ti": 7}, "structure": {"method": "A learned potential's quench, last relaxed in r²SCAN+rVV10 by our DFT code.", "cubic_cell_side_angstrom": 11.497, "positions_angstrom": {"O": [[7.72, 9.88, 1.16], [11.3, 3.15, 5.35], [8.65, 5.07, 3.19], [9.86, 11.48, 1.33], [2.48, 0.72, 5.12], [4.07, 7.3, 2.56], [0.66, 2.84, 0.35], [5.67, 8.25, 0.73], [6.37, 2.52, 8.21], [6.04, 10.07, 8.64], [4.92, 7.52, 5.09], [7.52, 3.05, 1.89], [10.52, 5.54, 7.61], [3.18, 0.53, 2.52], [4.14, 10.89, 7.05], [9.84, 7.56, 9.33], [7.2, 4.94, 11.2], [7.88, 10.63, 4.63], [10.58, 1.39, 10.15], [9.59, 2.64, 3.37], [1.04, 5.4, 5.19], [2.07, 3.15, 3.93], [5.44, 10.98, 1.57], [9.67, 9.71, 10.86], [5.28, 3.15, 10.59], [10.26, 10.19, 3.52], [7.76, 5.11, 8.7], [5.31, 0.01, 4.21], [3.05, 9.97, 0.44], [1.22, 9.29, 10.6], [2.65, 4.52, 10.19], [6.87, 8.52, 6.6], [8.42, 2.75, 6.39], [0.59, 10.11, 1.63], [8.49, 9.56, 8.48], [8.21, 0.4, 10.9], [4.81, 5.57, 0.57], [8.58, 1.06, 8.39], [1.47, 10.1, 6.3], [9.85, 5.13, 10.2], [3.44, 9.43, 4.22], [3.17, 7.48, 10.62], [7.31, 6.49, 4.87], [0.3, 0.81, 3.02], [3.57, 9.8, 9.33], [8.45, 2.93, 10.17], [6.52, 6.35, 2.35], [0.13, 4.43, 2.94], [1.24, 0.4, 11.26], [1.41, 2.32, 9.39], [5.92, 6.1, 7.04], [5.28, 5.49, 9.49], [0.64, 6.29, 9.4], [5.21, 2.02, 2.53], [0.93, 5.83, 0.6], [6.83, 7.57, 9.02], [7.24, 1.68, 4.12], [11.07, 9.75, 8.53], [3.79, 2.93, 8.42], [9.93, 0.52, 5.41], [9.77, 4.07, 1.03], [6.77, 0.65, 6.45], [6.26, 4.17, 3.87], [4.78, 0.72, 9.36], [5.91, 9.03, 3.15], [1.76, 4.41, 7.71], [0.82, 7.53, 6.98], [10.02, 9.39, 5.93]], "Si": [[2.38, 3.53, 8.9], [1.45, 10.4, 0.31], [6.2, 9.54, 1.62], [9.49, 10.53, 4.91], [6.46, 6.06, 8.55], [5.08, 2.32, 9.17], [7.15, 5.54, 3.58], [5.24, 6.85, 1.5], [4.78, 0.46, 2.68], [9.8, 9.17, 9.34], [6.27, 7.18, 5.89], [7.06, 8.94, 8.17], [4.61, 10.79, 8.6], [7.54, 1.78, 7.36], [5.6, 4.73, 10.89], [8.83, 10.72, 0.33], [6.78, 0.31, 4.87], [10.53, 6.14, 9.13], [11.0, 11.05, 2.39], [0.58, 1.74, 10.65], [4.53, 8.35, 3.75], [6.51, 2.75, 3.12], [0.78, 4.04, 4.38], [2.87, 9.06, 10.56], [8.35, 4.51, 10.11], [8.98, 1.44, 9.91], [8.94, 3.71, 2.34]], "Ti": [[1.95, 1.37, 3.57], [0.07, 9.17, 6.9], [9.71, 2.29, 5.14], [3.05, 10.59, 5.63], [1.94, 6.1, 10.65], [0.06, 4.33, 1.17], [0.72, 5.71, 6.95]]}}, "density": {"method": "The volume that VASP's r²SCAN+rVV10 gave after the learned potential's quench.", "known_error": "It was 4% from the measured density (root mean square) in 45 oxide glasses and dense films.", "g_per_cm3": 2.38}, "thermal_conductivity": {"method": "Calculated by the harmonic theory of Allen and Feldman, in r²SCAN+rVV10 without spin, by our plane-wave PAW DFT code. That relaxed the cell's atoms again at its volume, to 0.003 eV/Å, and found its force constants by perturbation theory, at 500 eV and Γ. They were interpolated to 4×4×4 wavevectors, with the long-ranged forces of the Born charges. A mode's diffusivity sums its couplings to the others by the heat flux, and we gave that sum's delta function a Gaussian's standard deviation of 1.4 meV, which is four spacings of the lower half of the modes. The modes have Bose–Einstein statistics, and the structure is frozen at every temperature. Anharmonicity, the long free paths of sound waves, any electrons' heat and a film's interfaces are left out.", "known_error": "It usually reads low, and it failed its check on films. For about 55 bulk oxide glasses at room temperature, it gave a median 0.8 of the measured value, and 0.65 to 1.1 for eight in ten. About a quarter of those were measured as diffusivities, which we multiplied by our own heat capacities. For 19 oxide and nitride films the median was 0.8 too, but that range was 0.5 to 1.6, and it predicted the changes between one laboratory's films no better than assuming none. In–Zn and In–Ga–Zn oxides read 0.45 to 0.75, and no oxide of Hf or Zr could be checked. Other temperatures are nearly unchecked, and the cold values can be much lower still, as Si₃N₄'s was at 100 K.", "at_300_k_w_per_m_k": 0.823, "along_x_y_and_z_at_300_k_w_per_m_k": [0.736, 0.894, 0.839], "by_temperature_w_per_m_k": {"100 K": 0.43, "150 K": 0.581, "200 K": 0.685, "250 K": 0.763, "300 K": 0.823, "400 K": 0.908, "500 K": 0.963, "600 K": 0.999}}, "dielectric_response": {"method": "Perturbation theory in r²SCAN+rVV10 by our DFT code, on a shifted 2×2×2 mesh, with the ions' part from the harmonic modes at Γ. One soft mode can dominate that part in a cell.", "known_error": "These weren't themselves checked against measurements. In 356 oxide cells both constants were a median 2% above those of a method in VASP, whose static constant erred by about 25% against measured oxides. That one was 1.6 to 1.8 times too high for five of nine films with much La or Zr, and only 0.4 to 0.6 of the four highest measured constants, those of Nb₂O₅, SrTa₂O₆, LaLuO₃ and a bismuth borate.", "electronic_dielectric_constant": 2.47, "static_dielectric_constant": 4.74, "mean_born_charges_e": {"O": -1.74, "Si": 3.36, "Ti": 3.93}}, "run_times": ["r²SCAN+rVV10 relaxation, perturbation theory with a field and Allen–Feldman sums in our DFT code (102 atoms): 604 s on 16 vCPUs (AMD EPYC)."]}